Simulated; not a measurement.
{"formula": "CsNaTcF6", "space_group": "P-31c", "property": "orbital make-up of the electronic states", "method": {"name": "r²SCAN, with Löwdin's projections of the states", "program": "our DFT code", "known_error": "In our tests on 61 crystals, our DFT code and VASP agreed within 0.05 eV on a centre and 1 point on a share nine times in ten, but another choice of orbitals often changes a share by 10 to 60% of itself, and typically moves a centre by 0.1 eV, or by 0.3 for an early metal's d and 0.7 for a metal's p."}, "notes": ["Our DFT code projects the states on free atoms' orbitals, made orthogonal by Löwdin's method, and our own script averages over energy, so counts and shares are approximate.", "A shell's centre is the mean energy of the middle 80% of its filled states, over all its element's atoms, and its marks are the means around their 10% and 90% points. Its count includes its share of the bonds, so a formally empty shell has one too.", "What a shell has below the lowest energy that is counted, as in the 2s bands of N, O and F, is left out, so its count can be short.", "Energies are from the valence-band top, and states are counted down to −12 eV, or −17 for Cs 5p. A shell may have gaps between its marks, so its centre is a mean and needn't be a level. Weight in a distant band can pull a mark far out, and the centre too.", "The shares of the highest filled and the lowest empty state are means over any states that are degenerate with them. Those within 0.3 eV can differ, since a flatter band nearby can outweigh that state.", "The rest of the states lies in shells that aren't named, such as most elements' outer s, or in no orbital, as between the atoms. Most metals' empty p shells aren't projected on, so their neighbours' counts and shares take in part of that weight.", "The empty d shell of Cs isn't projected on, so the other atoms' shares take in part of that weight.", "These states are calculated without spin–orbit coupling, which would split Cs 5p.", "The remaining notes are on the crystal's structure and ground state.", "r²SCAN can choose the wrong magnetic order, or give one to a crystal that really has none."], "caution": "The crystal's structure or ground state is in some doubt; see the notes after the results.", "structure": {"cell": {"a": 5.75, "c": 12.678}, "sites": [["Cs", "2b", 0, 0, 0], ["Na", "2c", "1/3", "2/3", 0.25], ["Tc", "2d", "2/3", "1/3", 0.25], ["F", "12i", 0.0467, 0.397, 0.6629]], "relaxed_in": "r²SCAN", "starting_structure": "a calculated one from the Alexandria database"}, "values": {"filled_shells": {"Cs 5p": {"electrons_per_atom": 6.0, "centre_eV": -6.42, "lower_mark_eV": -6.7, "upper_mark_eV": -4.9}, "Tc 4d": {"electrons_per_atom": 4.5, "centre_eV": -3.19, "lower_mark_eV": -6.1, "upper_mark_eV": 0.0}, "F 2p": {"electrons_per_atom": 5.6, "centre_eV": -3.95, "lower_mark_eV": -5.7, "upper_mark_eV": -2.9}}, "shares_within_0.3_eV_of_the_valence_band_top_percent": {"Tc 4d": 65, "F 2p": 34, "the rest": 2}, "shares_within_0.3_eV_of_the_conduction_band_bottom_percent": {"Tc 4d": 82, "F 2p": 17, "the rest": 1}, "shares_of_the_highest_filled_state_percent": {"Tc 4d": 64, "F 2p": 35, "the rest": 1}, "shares_of_the_lowest_empty_state_percent": {"Tc 4d": 82, "F 2p": 15, "the rest": 3}, "other_spins_edge_below_the_valence_band_top_eV": 2.74, "other_spins_edge_above_the_conduction_band_bottom_eV": 1.36, "top_and_bottom_have_opposite_spins": true}, "ground_state": {"method": "r²SCAN", "program": "our DFT code", "energy_above_hull_meV_per_atom": 27, "magnetic_order": "ferromagnetic", "kind_of_order_is_decided_in_this_method": false}, "notes_on_the_results": {"notes": ["The highest energy at which Cs 5p holds most of the states is −6.43 eV, and the next band begins 0.25 eV above that.", "The remaining notes are on the crystal's structure and ground state.", "The magnetic order is undecided, since the lowest states are too close to rank with confidence.", "Without a U, the gap in r²SCAN of a compound with moments on an open d shell can be several times too narrow."]}, "run_times": {"this_property": ["Our DFT code, r²SCAN single point with density of states (18 atoms, 75 k-points, 605-point k-mesh for the density of states, spin-polarised): 53 s on 16 vCPUs (Intel Xeon)."]}}